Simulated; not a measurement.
{"formula": "CaSn2O2(PO4)2", "space_group": "Fddd", "property": "spin–orbit splittings at the band edges", "method": {"name": "r²SCAN with spin–orbit coupling", "program": "dft", "known_error": "In our tests on 11 semiconductors with no atom heavier than tellurium, r²SCAN's split-off energies were typically 5% under the measured ones (in Carrier and Wei, arXiv:cond-mat/0403409), while its gaps are usually too narrow, and its spin splittings have had only one test against measurement (Sakano et al., arXiv:1205.3005)."}, "notes": ["The bands, and so the gap, were made self-consistent with spin–orbit coupling, with no atom moved.", "The crystal has an inversion, which with time reversal keeps every level twofold, so no band's spins are split.", "Coordinates of k are in the reciprocal axes of the conventional cell.", "The remaining notes are on the crystal's structure and ground state.", "The gap in r²SCAN is typically 20 to 30% too narrow, by our tests."], "values": {"r²SCAN_gap_without_the_coupling_eV": 3.34, "r²SCAN_gap_with_the_coupling_eV": 3.34, "valence_top_at": "near k = (0.43, 0, 0)", "conduction_bottom_at": "Γ", "valence_spin_splitting_meV": 0, "valence_spin_splitting_coefficient_α_eV_Å": 0, "conduction_spin_splitting_meV": 0, "conduction_spin_splitting_coefficient_α_eV_Å": 0}, "structure": {"origin_choice": 2, "cell": {"a": 7.512, "b": 11.807, "c": 16.413}, "sites": [["Ca", "8a", 0.125, 0.125, 0.125], ["Sn", "16d", 0.5, 0.5, 0.5], ["P", "16g", 0.125, 0.125, 0.3301], ["O", "16g", 0.125, 0.125, 0.5467], ["O", "32h", 0.0368, 0.3651, 0.5232], ["O", "32h", 0.1032, 0.0201, 0.8643]], "relaxed_in": "r²SCAN", "starting_structure": "a calculated one from the Materials Project"}, "ground_state": {"method": "r²SCAN", "program": "dft", "energy_above_hull_meV_per_atom": 64, "magnetic_order": "none"}, "notes_on_the_results": {"notes": ["Without the coupling, neither edge is a threefold level that lies clear of the other bands, so no split-off energy is given.", "The remaining notes are on the crystal's structure and ground state.", "The crystal's relaxation began in space group Fdd2 with 30 atoms in the primitive cell, and ended within 0.03 Å of the higher symmetry of space group Fddd."]}, "run_times": {"this_property": ["r²SCAN+SOC single point with band energies (30 atoms, 32 k-points, with a search for the band edges over many further k-points): 39 s on 16 vCPUs (AMD EPYC)."]}}